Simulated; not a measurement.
{"formula": "Sr2YSbO6", "space_group": "P2_1/c", "property": "point defect", "of": {"defect": "W on Sb's site"}, "method": {"name": "HSE06 supercell at one k-point, with the atoms held where r²SCAN left them after a search in PBEsol, and corrected for its size", "program": "VASP 6.6.1, with our DFT code for the band gap and the permittivities, and pydefect 0.10.1 for the correction"}, "notes": ["Charges from +1 to −3 were calculated, in a supercell of 80 atoms whose images lie 11.6 Å apart. There, at one mean-value k-point, away from Γ, VASP relaxed 22 defect structures with PBEsol, and then, with r²SCAN, the best at each charge that the defect held. A relaxation stops, often at its first step in the second functional, once it is predicted to gain under 4 meV more in the first or 8 meV in the second, and that gain is counted. One that runs out of steps may have up to 50 meV left. The size correction (after Kumagai and Oba) uses a static permittivity of 15.4 to 17.5 by axis.", "Where W has a partly filled d or f shell, its levels are less sure, since its structures and spins come from semilocal functionals, and a hybrid too can misplace such a shell.", "Each charge's spin was chosen at a k-point that splits degenerate levels, and in PBEsol unless another came close there, so a higher one may be the true one. Only the nearest neighbours are listed, so longer bonds may be left out.", "The remaining notes are on the crystal's structure and ground state.", "The gap in r²SCAN is typically 20 to 30% too narrow, by our tests."], "caution": "Some of these results are doubtful; see the notes after them.", "structure": {"cell": {"a": 5.814, "b": 5.865, "c": 10.07, "beta": 125.03}, "sites": [["Sr", "4e", 0.2583, 0.0328, 0.7505], ["Y", "2a", 0, 0, 0], ["Sb", "2d", 0.5, 0, 0.5], ["O", "4e", 0.1893, 0.0201, 0.2651], ["O", "4e", 0.2683, 0.7008, 0.039], ["O", "4e", 0.3438, 0.228, 0.0414]], "relaxed_in": "r²SCAN", "starting_structure": "a calculated one from the Materials Project"}, "values": {"host_band_gap_eV": 5.77, "stable_charges": null, "transition_levels": [{"charges": "+1/0", "above_valence_band_eV": 3.99, "below_conduction_band_eV": 1.78}, {"charges": "0/-1", "above_valence_band_eV": 4.59, "below_conduction_band_eV": 1.18}, {"charges": "-1/-3", "above_valence_band_eV": null, "below_conduction_band_eV": null}]}, "ground_state": {"method": "r²SCAN", "program": "our DFT code", "energy_above_hull_meV_per_atom": 0, "magnetic_order": "none"}, "notes_on_the_results": {"notes": ["VASP then ran HSE06 on five of the defect's structures and on the perfect cell, with the atoms held. Those are the states that were stable in r²SCAN or might become so, with any other spin that lay lowest in PBEsol but that neither of the two could hold, and the hybrid hasn't tested any other charge. The valence-band top is the perfect cell's highest level, moved by r²SCAN's step from its k-point to the true top, and the gap of 5.8 eV is HSE06's by our DFT code. These values leave out spin–orbit coupling, which hardly changes the ground state's gap.", "The study in r²SCAN has these doubts. At a charge of −3, but for the move of the conduction-band bottom to HSE06's, electrons are bound hardly more deeply than in the perfect crystal, if at all, and may lie on the host. So that charge isn't counted. Whether a charge more negative than −1 is stable isn't known, since that turns on an energy that this method can't give. The hybrid ran only on its structures, so a level beside a charge of −3 isn't settled here either.", "As the Fermi level rises through the gap, the defect's charge seems to go from +1 to 0, then −1, then −3. (+1/0) lies 3.99 eV above the valence-band top and 1.78 eV below the conduction-band bottom. (0/−1) lies 4.59 eV above the valence-band top and 1.18 eV below the conduction-band bottom. (−1/−3) isn't settled, and came out 5.39 eV above the valence-band top and 0.38 eV below the conduction-band bottom. It takes more than one electron at once (negative U), and there the charge −2 lies 0.18 eV higher.", "Counting from the valence-band top, the study from r²SCAN's energies, in the same gap, has (+1/0) at 4.20 eV; (0/−1) at 4.77 eV; (−1/−3) at 5.42 eV. Not all of that study's levels are settled.", "At a charge of +1, it has 6 O at 1.94 Å, where Sb had 6 O at 1.99 Å. At a charge of 0, with one unpaired electron and 87% of the atoms' spin on one W, it has 6 O at 1.99 Å, where Sb had 6 O at 1.99 Å. At a charge of −1, with two unpaired electrons and 88% of the atoms' spin on one W, it has 6 O at 2.02 to 2.06 Å, where Sb had 6 O at 1.99 Å. At a charge of −3, with two unpaired electrons and 88% of the atoms' spin on one W, it has 6 O at 2.02 to 2.07 Å, where Sb had 6 O at 1.99 Å.", "HSE06 often makes so wide a gap too narrow, by a few tenths of an eV or, in the widest, by over 2 eV, so levels may lie further from one edge or both than is given, and one just inside the true gap may be missed.", "The remaining notes are on the crystal's structure and ground state.", "Learned potentials relaxed some other structures of this formula and put them higher, and DFT didn't calculate them, so one may still be lower."], "on_the_method": {"known_error": "Twenty donors' levels were 0.13 eV from measured ones on average, but the eight deeper than 0.1 eV were 0.3 off and the worst 1.2."}}, "run_times": {"this_property": ["Our DFT code, r²SCAN single point (20 atoms, 36 k-points): 12 s on 4 vCPUs (AMD EPYC).", "Our DFT code, HSE06 single point with band energies (20 atoms, 24 k-points, bands at 4 k-points): 97 s on 16 vCPUs (AMD EPYC).", "Our DFT code, r²SCAN single point with band energies (20 atoms, 64 k-points, bands at 4 k-points): 16 s on 4 vCPUs (AMD EPYC).", "Our DFT code, r²SCAN DFPT Γ-point phonons, permittivity and Born charges with their ground state (20 atoms, 36 k-points, further k-points of its own for the field's response): 40 s on 16 vCPUs (AMD EPYC).", "pydefect, finite-size charge corrections, 29 runs: 1 to 3 s each on 4 vCPUs, summing to 73 s.", "Its runs, timed or not, include those on the perfect crystal, and the semilocal search for the defect's structures."]}}